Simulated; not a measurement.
{"formula": "Sr4Mn3O10", "space_group": "Cmce", "property": "refractive index and optical absorption", "method": {"name": "r²SCAN+U by independent particles, moved to HSE06's gap, without excitons, local fields, phonons or spin–orbit coupling", "program": "dft", "known_error": "We have no test on magnets, and in our tests on 54 other crystals with direct gaps over 1.2 eV, it missed the refractive index measured below the gap by 3% on average."}, "notes": ["In a magnet one shift for all transitions is crude, and those within an ion's own shell, which colour many such crystals, are missing.", "The onsets share the error of HSE06's gap. In our tests on 44 magnetic insulators of 3d metals, HSE06 missed the measured gap, mostly an edge of absorption, by 0.7 eV on average, and was usually too wide.", "Coordinates of k are in the reciprocal axes of the conventional cell.", "The remaining notes are on the crystal's structure and ground state.", "In our tests on oxides, the gap in r²SCAN with a U missed measured ones by 0.5 eV on average, and was about as often too wide as too narrow.", "r²SCAN+U can choose the wrong magnetic order, or give one to a crystal that really has none."], "caution": "The crystal's structure or ground state is in some doubt; see the notes after the results.", "values": {"refractive_index_at_long_wavelengths": 2.15, "electronic_permittivity": 4.61, "refractive_index_at_589_nm": 2.23, "refractive_index_at_589_nm_by_polarisation": {"along a": 2.18, "along b": 2.26, "along c": 2.26}, "birefringence_at_long_wavelengths": 0.078, "birefringence_at_589_nm": 0.083, "abbe_number": 18, "onset_of_direct_absorption_at_1_per_μm_eV": 3.79, "onset_above_band_gap_eV": 0.01, "onset_of_direct_absorption_at_10_per_μm_eV": 3.86, "direct_absorption_at_589_nm_per_μm": 0, "efficiency_of_an_ideal_solar_cell_0.5_μm_thick_by_direct_absorption_percent": 0.3}, "structure": {"cell": {"a": 5.477, "b": 12.416, "c": 12.589}, "sites": [["Sr", "8f", 0, 0.0319, 0.3581], ["Sr", "8f", 0, 0.239, 0.1146], ["Mn", "4a", 0, 0, 0], ["Mn", "8f", 0, 0.1297, 0.8477], ["O", "8e", 0.25, 0.3828, 0.25], ["O", "8f", 0, 0.0363, 0.1461], ["O", "8f", 0, 0.2259, 0.3454], ["O", "16g", 0.2285, 0.1088, 0.9634]], "relaxed_in": "r²SCAN+U (U = 1.7 eV on Mn)", "starting_structure": "a calculated one from the Materials Project"}, "ground_state": {"method": "r²SCAN+U", "program": "dft", "energy_above_hull_meV_per_atom": 4, "magnetic_order": "antiferromagnetic"}, "notes_on_the_results": {"notes": ["Every transition is moved up by 1.19 eV, which makes the least direct gap 3.79 eV, as in HSE06. That is also its band gap.", "The transition across r²SCAN+U's least direct gap, at a point near k = (0.14, 0.42, 0.39), is weak: its Kane energy 2|p|²/m is 0.06 eV, as a mean over polarisations (0.14 along a, 0.00 along b and 0.05 along c). The first transition at that point whose mean Kane energy is 1 eV or more lies 1.98 eV higher. But absorption is strong just above that gap, so the transition across the least direct gap doesn't describe the edge.", "Some polarisation reaches 1 per μm at 3.79 eV, and at 3.93 eV all of them do, a spread of 0.14 eV. By axis, it is first reached at 3.79 eV along a, 3.93 eV along b and 3.79 eV along c.", "Up to 11 eV, the mean ε₂, smoothed by 0.1 eV, has peaks of 6.2 at 5.8 eV and 5.5 at 6.8 eV.", "The remaining notes are on the crystal's structure and ground state.", "The crystal's relaxation began in space group P222_1 with 68 atoms in the primitive cell, and ended within 0.03 Å of the higher symmetry of space group Cmce.", "In rougher runs, whose k-points may differ, another magnetic order lies only 1.1 meV per Mn above the one that is given, and has a gap in r²SCAN+U that is about 0.5 eV narrower."]}, "run_times": {"this_property": ["HSE06 single point with band energies (34 atoms, 24 k-points, bands at 4 k-points, spin-polarised): 2.7 min on 16 vCPUs (AMD EPYC).", "r²SCAN+U single point with independent-particle optics (34 atoms, 120 k-points, 60-point k-mesh for the optics, 310 bands, k·p interpolation between the k-points, spin-polarised): 2.6 min on 16 vCPUs (AMD EPYC).", "r²SCAN+U single point with independent-particle optics (34 atoms, 120 k-points, 1 k-point for the optics, 122 empty bands, spin-polarised): 2.2 min on 16 vCPUs (AMD EPYC).", "Together these used 2.0 vCPU-hours."]}}